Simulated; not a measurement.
{"formula": "K2Cd(CN)4", "space_group": "Fd-3m", "property": "relaxed structure and ground state", "method": {"name": "r²SCAN", "program": "VASP 6.6.1", "in_general": "The crystal is relaxed with density functional theory in VASP, a plane-wave PAW code, using r²SCAN, a meta-GGA functional, with spin. DFT starts from a learned potential's guess (PET-MAD or PET-OMat) where that lies near the starting structure, and from the starting structure too where the guess goes far. A few collinear magnetic orders are tried wherever a moment survives, and the relaxation keeps the starting symmetry unless such an order lowers it. All this is at 0 K, for perfectly ordered crystals, without zero-point energy, spin–orbit coupling, a Hubbard U or long-range dispersion forces. VASP gives the energies, forces and stresses, and our own optimiser moves the atoms and the cell, with the stress corrected for the finite cutoff."}, "values": {"volume_Å3_per_atom": 24.19, "density_g_per_cm3": 1.84, "formation_energy_eV_per_atom": -0.122, "cohesive_energy_eV_per_atom": 4.88, "band_gap_eV": 6.49, "least_direct_gap_eV": 6.57, "magnetic_order": "none"}, "structure": {"origin_choice": 2, "cell": {"a": 12.864}, "sites": [["K", "16c", 0, 0, 0], ["Cd", "8b", 0.375, 0.375, 0.375], ["C", "32e", 0.2759, 0.2759, 0.2759], ["N", "32e", 0.2237, 0.2237, 0.2237]], "relaxed_in": "r²SCAN", "starting_structure": "a calculated one from the Materials Project", "before_relaxation": {"space_group": "Fd-3m", "origin_choice": 2, "cell": {"a": 13.063}, "sites": [["K", "16c", 0, 0, 0], ["Cd", "8b", 0.375, 0.375, 0.375], ["C", "32e", 0.2767, 0.2767, 0.2767], ["N", "32e", 0.2249, 0.2249, 0.2249]]}}, "notes_on_the_results": {"notes": ["Relaxed K₂Cd(CN)₄: space group Fd-3m, 22 atoms in the primitive cell, 24.19 Å³ per atom, 1.84 g/cm³", "Neighbours: K has 6 N at 2.92 Å [KN₆ octahedron, angles 76 to 104°]. Cd has 4 C at 2.21 Å [CdC₄ tetrahedron]. C has 1 N at 1.16 Å and 1 Cd at 2.21 Å (N–C–Cd 180°). N has 1 C at 1.16 Å and 3 K at 2.92 Å.", "Formation energy: −0.122 eV per atom, from bcc K (space group Im-3m), hcp Cd (space group P6_3/mmc), graphite (space group P6_3/mmc) and N₂ molecules.", "Magnetism: no moments survive from a start with parallel spins.", "Band gap (r²SCAN): 6.49 eV, indirect, from X to Γ. The least direct gap is 6.57 eV, at X."]}, "run_times": {"this_calculation": ["The learned potential PET-MAD, first guess at the structure, which DFT may not use (22 atoms): 13 s on 4 vCPUs (AMD EPYC).", "VASP, r²SCAN single point, 2 runs (22 atoms): 5.8 min (4×4×4 k-mesh) and 6.2 min (2×2×2 k-mesh, spin-polarised, light settings) on 4 vCPUs (Intel Xeon).", "The learned potential PET-OMat, finite-difference Hessian to precondition DFT's relaxation (22 atoms): 5 s on 4 vCPUs (AMD EPYC).", "VASP, r²SCAN relaxation (22 atoms, 2×2×2 k-mesh, 3 steps): 7.7 min on 4 vCPUs (Intel Xeon).", "VASP, r²SCAN single point with band energies (22 atoms, 16 k-points, bands at 46 k-points): 24 min on 4 vCPUs (Intel Xeon).", "Together these used 2.9 vCPU-hours."]}}